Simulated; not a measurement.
{"formula": "Ra2ThTiO6", "space_group": "Fm-3m", "property": "electric field gradients and quadrupole couplings", "method": {"name": "r²SCAN", "program": "dft", "known_error": "In our tests on 74 crystals, 83 quadrupole couplings of various elements lay typically 10% from the measured ones, and within 25% four times in five, though small ones can be far off."}, "notes": ["The gradients are for atoms at rest. Vzz is the tensor's principal value of largest size. A coupling is the size of eQVzz/h, for the isotope's tabulated quadrupole moment Q (Stone, IAEA, INDC(NDS)-0833, 2021).", "Spin–orbit coupling is left out, which can move the gradients at and beside Th. In our tests it moved some heavy elements' by next to nothing, and Bi's in Bi₂Se₃ by over half.", "The remaining notes are on the crystal's structure and ground state.", "Nearly all the compounds of Ra from which the hull is built are copies of like elements' compounds, so a missing competing phase is likelier than usual.", "In a wide-gap oxide of Ti, V, Nb, Ta, Mo or W, the gap in r²SCAN is typically 0 to 15% below the measured edge of absorption, by our tests.", "With spin–orbit coupling a gap in r²SCAN is usually too narrow, so it needn't be nearer the real one than the gap without."], "values": {"sites": {"Ra": {"Vzz_1e21_V_per_m2": 0.0}, "Th": {"Vzz_1e21_V_per_m2": 0.0}, "Ti": {"Vzz_1e21_V_per_m2": 0.0}, "O": {"Vzz_1e21_V_per_m2": -0.34, "asymmetry": 0.0, "Vzz_axis": "along ⟨100⟩ (towards a neighbouring Ti)", "isotope": "17O", "quadrupole_coupling_size_MHz": 0.213, "highest_NQR_line_MHz": 0.064}}}, "structure": {"cell": {"a": 8.601}, "sites": [["Ra", "8c", 0.25, 0.25, 0.25], ["Th", "4a", 0, 0, 0], ["Ti", "4b", 0.5, 0.5, 0.5], ["O", "24e", 0.268, 0, 0]], "relaxed_in": "r²SCAN", "starting_structure": "a guess, made by putting other elements into another crystal's structure, with its cell estimated from like compounds, by learned potentials and a fit to DFT's volumes"}, "ground_state": {"method": "r²SCAN", "program": "dft", "energy_above_hull_meV_per_atom": 67, "magnetic_order": "none"}, "notes_on_the_results": {"notes": ["Among the atoms of O, Vzz lies along 3 different directions.", "By Löwdin's projections, O's p orbital along the axis of Vzz holds 1.62 electrons, and the two across it 1.66 each on average. These counts move charge from anions to cations, so they compare only between sites with like neighbours, and to about 0.03 electron. In our tests an imbalance of under 0.2 electron followed the gradient poorly."]}, "run_times": {"this_property": ["r²SCAN single point with electric field gradients (10 atoms, 6×6×6 k-mesh): 4 s on 4 vCPUs (AMD EPYC).", "r²SCAN single point (10 atoms, 6×6×6 k-mesh): 4 s on 4 vCPUs (AMD EPYC).", "Together these used 32 vCPU-seconds."]}}